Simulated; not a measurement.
{"series": "W(N(CH3)2)* + H* → W* + HN(CH3)2*, on the clean faces of conductors", "what_changes": "the face", "about": "These values are gathered from the members' own records, and the series may have further members that aren't given here. A pair of members is compared in the methods that have both. The methods disagree on it if two put it in opposite orders, each by more than any stated margin, and it's otherwise too close to tell if one is within that margin. Signs are counted likewise. A percentage is null where the mean size is within the margin. Agreement between methods doesn't show that they're right.", "quantities": [{"quantity": "the reaction's energy, in eV", "methods_and_checks": ["Plane-wave PAW DFT. rev-vdW-DF2 made the structures and vibrations, from starts that learned potentials proposed, and r²SCAN+rVV10, optB88-vdW and RPBE are single points on those structures. optB88-vdW is close kin to rev-vdW-DF2, so their agreement shows little, and RPBE has no dispersion, so it binds large fragments too weakly. A star marks what is adsorbed. Each fragment is alone in its cell on a clean face, where a film that grows is crowded and rough. Energies are electronic, with no zero-point energy unless they say so. Against 9 binding energies of H, O and small molecules on Ru, Rh and Ir, derived from measurements, the mean absolute error was 0.33 eV (29% of the mean size) in rev-vdW-DF2, 0.49 (43%) in r²SCAN+rVV10, 0.33 (29%) in optB88-vdW and 0.29 (25%) in RPBE. In rev-vdW-DF2, all of them were too strong. RPBE's error is mostly that of NH₃ and two alkanes, which it binds too weakly or not at all. In rev-vdW-DF2, 7 differences between them of over 0.2 eV (0.61 on average) were 25% off, and 100% had the right sign. So rev-vdW-DF2 missed our pass mark (0.2 eV and 25%, with differences under 50% off and 85% right in sign). Trends between faces are barely tested. No measured case had a halogen, a precursor or a large ligand, or was on Mo or a compound. In all 26 whole reactions that were checked against tabulated enthalpies (of metal halides, carbonyls and RuO₄), all four methods put the way from the gaseous precursor to the film too far uphill, by a mean 1.6 to 1.9 eV a molecule (47% to 57% of the mean size). Their spread doesn't show this error, and how it's shared among the steps is unknown."], "members": [{"member": "W(110)", "rev-vdW-DF2": 0.62, "r²SCAN+rVV10": 0.69, "optB88-vdW": 0.58, "RPBE": 0.43}, {"member": "tetragonal WSi₂(112)", "rev-vdW-DF2": 1.08, "r²SCAN+rVV10": 1.16, "optB88-vdW": 1.13, "RPBE": 1.3}], "agreement": {"margin": 0.05, "all methods but RPBE": {"on_each_member's_sign": {"agree": 2, "disagree": 0}, "on_each_pair's_order": {"agree": 1, "disagree": 0}}, "all methods": {"on_each_member's_sign": {"agree": 2, "disagree": 0}, "on_each_pair's_order": {"agree": 1, "disagree": 0}}, "r²SCAN+rVV10 against rev-vdW-DF2": {"on_each_member's_sign": {"agree": 2, "disagree": 0}, "on_each_pair's_order": {"agree": 1, "disagree": 0}, "mean_difference": 0.075, "mean_absolute_difference_as_percent_of_the_mean_size": 8.8, "mean_absolute_difference_in_changes_between_members_as_percent_of_their_mean_size": 2.2}, "optB88-vdW against rev-vdW-DF2": {"on_each_member's_sign": {"agree": 2, "disagree": 0}, "on_each_pair's_order": {"agree": 1, "disagree": 0}, "mean_difference": 0.005, "mean_absolute_difference_as_percent_of_the_mean_size": 5.3, "mean_absolute_difference_in_changes_between_members_as_percent_of_their_mean_size": 19.6}, "RPBE against rev-vdW-DF2": {"on_each_member's_sign": {"agree": 2, "disagree": 0}, "on_each_pair's_order": {"agree": 1, "disagree": 0}, "mean_difference": 0.015, "mean_absolute_difference_as_percent_of_the_mean_size": 24.1, "mean_absolute_difference_in_changes_between_members_as_percent_of_their_mean_size": 89.1}}}, {"quantity": "the barrier, as the rise from the reactants to the highest of them, the top and the products, in eV", "methods_and_checks": ["Plane-wave PAW DFT. rev-vdW-DF2 made the structures and vibrations, from starts that learned potentials proposed, and r²SCAN+rVV10, optB88-vdW and RPBE are single points on those structures. optB88-vdW is close kin to rev-vdW-DF2, so their agreement shows little, and RPBE has no dispersion, so it binds large fragments too weakly. A star marks what is adsorbed. Each fragment is alone in its cell on a clean face, where a film that grows is crowded and rough. Energies are electronic, with no zero-point energy unless they say so. Against 15 barriers of small molecules on Ru, Rh, Ir and NiAl, derived from measurements (three are those of functionals that match molecular beams, one of them RPBE), the mean absolute error was 0.41 eV (46% of the mean size) in rev-vdW-DF2, 0.50 (55%) in r²SCAN+rVV10, 0.35 (39%) in optB88-vdW and 0.16 (18%) in RPBE. On average rev-vdW-DF2 put the 7 from the gas 0.56 eV (77%) too low, the 5 splittings on the surface 0.29 eV (31%) too low and the 3 recombinations 0.28 eV (22%) too high. In rev-vdW-DF2, 29 differences between them of over 0.2 eV (0.87 on average) were 58% off, and 86% had the right sign. So rev-vdW-DF2 missed our pass mark (0.2 eV and 25%, with differences under 50% off and 85% right in sign). RPBE met it. Trends between faces are barely tested. No measured case had a halogen, a precursor or a large ligand, or was on Mo or a silicide. In all 26 whole reactions that were checked against tabulated enthalpies (of metal halides, carbonyls and RuO₄), all four methods put the way from the gaseous precursor to the film too far uphill, by a mean 1.6 to 1.9 eV a molecule (47% to 57% of the mean size). Their spread doesn't show this error, and how it's shared among the steps is unknown."], "members": [{"member": "W(110)", "rev-vdW-DF2": 1.22, "r²SCAN+rVV10": 1.3, "optB88-vdW": 1.19, "RPBE": 0.99}, {"member": "tetragonal WSi₂(112)", "note": "On the lowest proposed path DFT couldn't converge this step's saddle, so the barrier is only an estimate, which may be too high or too low.", "rev-vdW-DF2": 1.87, "r²SCAN+rVV10": 1.98, "optB88-vdW": 1.9, "RPBE": 1.85}], "agreement": {"margin": 0.05, "all methods but RPBE": {"on_each_member's_sign": {"agree": 2, "disagree": 0}, "on_each_pair's_order": {"agree": 1, "disagree": 0}}, "all methods": {"on_each_member's_sign": {"agree": 2, "disagree": 0}, "on_each_pair's_order": {"agree": 1, "disagree": 0}}, "r²SCAN+rVV10 against rev-vdW-DF2": {"on_each_member's_sign": {"agree": 2, "disagree": 0}, "on_each_pair's_order": {"agree": 1, "disagree": 0}, "mean_difference": 0.095, "mean_absolute_difference_as_percent_of_the_mean_size": 6.1, "mean_absolute_difference_in_changes_between_members_as_percent_of_their_mean_size": 4.6}, "optB88-vdW against rev-vdW-DF2": {"on_each_member's_sign": {"agree": 2, "disagree": 0}, "on_each_pair's_order": {"agree": 1, "disagree": 0}, "mean_difference": 0.0, "mean_absolute_difference_as_percent_of_the_mean_size": 1.9, "mean_absolute_difference_in_changes_between_members_as_percent_of_their_mean_size": 9.2}, "RPBE against rev-vdW-DF2": {"on_each_member's_sign": {"agree": 2, "disagree": 0}, "on_each_pair's_order": {"agree": 1, "disagree": 0}, "mean_difference": -0.125, "mean_absolute_difference_as_percent_of_the_mean_size": 8.1, "mean_absolute_difference_in_changes_between_members_as_percent_of_their_mean_size": 32.3}}}]}